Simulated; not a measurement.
{"formula": "CdSbO2Cl", "space_group": "P2_1/m", "property": "Mössbauer parameters", "of": {"nucleus": "121Sb"}, "method": {"name": "r²SCAN", "program": "dft", "known_error": "In our tests its isomer shifts missed 16 measured ones by 0.5 mm/s on average, and its quadrupole couplings missed 83 measured ones of various elements, three of them Sb's, by 10% in the median."}, "notes": ["The parameters are for atoms at rest. Velocities are for the γ ray of 37.13 keV. The coupling is eQVzz, for the ground level's tabulated quadrupole moment Q of −543 mb (Stone, IAEA, INDC(NDS)-0833, 2021).", "The isomer shift is against InSb, from the density at the nucleus by a straight line that is fitted to the measured shifts of 16 sites. In our tests that line put InSb itself at +0.47 mm/s, and not at zero. How well it ranks similar crystals hasn't been tested.", "Spin–orbit coupling is left out, which can move the gradients at and beside Sb. In our tests it moved some heavy elements' by next to nothing, and Bi's in Bi₂Se₃ by over half.", "The remaining notes are on the crystal's structure and ground state.", "The gap in r²SCAN is typically 20 to 30% too narrow, by our tests."], "values": {"sites": {"Sb": {"isomer_shift_mm_per_s": -4.03, "quadrupole_coupling_mm_per_s": 15.08, "Vzz_1e21_V_per_m2": -34.4, "asymmetry": 0.33, "Vzz_axis": "at 43° to its shortest bond (to O)"}}}, "structure": {"cell": {"a": 6.164, "b": 3.975, "c": 7.629, "beta": 103.84}, "sites": [["Cd", "2e", 0.1863, 0.25, 0.4311], ["Sb", "2e", 0.1722, 0.25, 0.9084], ["O", "2e", 0.9599, 0.25, 0.084], ["O", "2e", 0.9859, 0.25, 0.6564], ["Cl", "2e", 0.5547, 0.25, 0.3276]], "relaxed_in": "r²SCAN", "starting_structure": "a calculated one, made by putting other elements into a structure from the Materials Project or the Crystallography Open Database and relaxing it with the learned potential PET-OMat"}, "ground_state": {"method": "r²SCAN", "program": "dft", "energy_above_hull_meV_per_atom": 0, "magnetic_order": "none"}, "notes_on_the_results": {"notes": ["By Löwdin's projections, Sb's valence shell holds 1.72 s and 1.93 p electrons, of which the p orbital along the axis of Vzz holds 0.85 electrons, and the two across it 0.54 each on average. These counts move charge from anions to cations, so they compare only between sites with like neighbours, and to about 0.03 electron. In our tests such counts followed large changes of a gradient, but not always those of about 10%. In a few test crystals an s electron was worth about −19 mm/s of shift, and a p electron +1."]}, "run_times": {"this_property": ["r²SCAN single point with electric field gradients (10 atoms, 200 k-points): 9 s on 4 vCPUs (AMD EPYC).", "r²SCAN single point (10 atoms, 200 k-points): 36 s on 4 vCPUs (Intel Xeon).", "Together these used 3.0 vCPU-minutes."]}}